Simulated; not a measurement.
{"formula": "CsCuGeF6", "space_group": "C2", "property": "band gap", "method": {"name": "HSE06, without phonons or spin–orbit coupling, but for the values that name the coupling", "program": "dft", "known_error": "In our tests on 80 compounds of Cu or Ag, HSE06 missed the measured gap by 0.35 eV on average, and was usually too narrow."}, "notes": ["Coordinates of k are in the reciprocal axes of the conventional cell."], "structure": {"cell": {"a": 5.68, "b": 9.853, "c": 5.947, "beta": 91.24}, "sites": [["Cs", "2a", 0, 0, 0], ["Cu", "2b", 0, 0.342, 0.5], ["Ge", "2b", 0, 0.6884, 0.5], ["F", "4c", 0.1796, 0.5613, 0.3767], ["F", "4c", 0.1832, 0.7021, 0.7465], ["F", "4c", 0.1889, 0.8225, 0.3766]], "relaxed_in": "r²SCAN", "starting_structure": "a calculated one from the Alexandria database"}, "values": {"band_gap_eV": 3.64, "gap_type": "indirect", "valence_top_at": "zone-boundary point k = (0, 1, 0.5)", "conduction_bottom_at": "Γ", "least_direct_gap_eV": 3.74, "least_direct_gap_at": "Γ", "band_gap_with_spin_orbit_eV": 3.62}, "ground_state": {"method": "r²SCAN", "program": "dft", "energy_above_hull_meV_per_atom": 83, "band_gap_eV": 2.05, "magnetic_order": "none"}, "notes_on_the_results": {"notes": ["The gap with spin–orbit coupling is HSE06's, less the 0.02 eV that the coupling takes from the gap in r²SCAN on this structure."]}, "run_times": {"this_property": ["HSE06 single point (9 atoms, 4×4×4 k-mesh): 14 s on 16 vCPUs (Intel Xeon).", "r²SCAN+SOC single point with band energies (9 atoms, 60 k-points, with a search for the band edges over many further k-points): 24 s on 16 vCPUs (Intel Xeon).", "Together these used 10 vCPU-minutes.", "Of these, the runs added for a study of the band edges with spin–orbit coupling (methods run: r²SCAN+SOC) used 6.4 vCPU-minutes.", "A calculation may also rest on runs that weren't added for it."]}}